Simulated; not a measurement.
{"material": "amorphous SiO₂/largely crystalline HfO₂ with an oxide layer of 50% Bi and 50% Rb", "family": "dipole layers between amorphous silica and largely crystalline hafnia", "design": {"dopant": "Rb", "codopant": "Bi", "share": 50}, "added_cations_1e14_per_cm2": {"Bi": 3.63, "Rb": 3.63}, "method": "Learned potentials made this structure. NEP89 quenched the two films, and PET-MAD relaxed them, and then, with every mass set to 25 u, melted the middle of the stack at 5000 K, held it at 3200 K for 4.5 ps, cooled it to 1400 K in 9 ps and then to 100 K, and relaxed it. r²SCAN at 500 eV (PAW, Γ point, dipole correction) then relaxed it for up to 12 steps, towards 0.12 eV/Å. Atoms tagged 0 stayed where the potentials put them, and those tagged 2 moved as one body. The undoped stacks' and crystalline oxides' values were calculated beforehand in the DFT code, with the same PAW files. A threshold shift is the vacuum step of a blank, which is the same stack with a layer of HfO₂, less this stack's.", "check_against_measurements": "This method missed its check: for six elements, differences between mean shifts were 0.32 V off, where 0.25 was allowed and predicting no change gives 0.44. That supports a large change's direction, and not its size. The other quantities are unchecked. No measured shift was compared for Bi. No measured shift was compared for Rb.", "limits": "There is no silicon channel, gate metal or fixed charge, and the layer was put at the interface by hand. The potentials have no explicit long-range electrostatics. PET-MAD's energies favour large dipoles more than r²SCAN's do, so it probably exaggerates differences between layers. The slab's free faces can set its gap. The melt's height is fixed by an assumed volume for each oxide, which the added thickness mostly repeats.", "note": "This is one small glass. Its step scatters from glass to glass by 0.6 to 1.2 V, depending on the layer, so only the mean of many is a prediction. A state's shares are as the DFT code divides it among the atoms, and another division would give other shares.", "zero_of_the_shifts": "The blank only adds HfO₂ to HfO₂, which should shift nothing, yet its vacuum step lies 0.26 ± 0.05 V from that of the stack with no layer, for an unknown cause. So the zero of these shifts is unsure by about that much, and those from the blank were mostly more negative than the measured ones.", "threshold_shift_of_all_cells_V": {"mean": -1.422, "standard_error": 0.084, "cells": 125, "mean_from_the_stack_with_no_layer": -1.171}, "r2SCAN": {"vacuum_step_hafnia_less_silica_eV": -0.277, "slab_gap_eV": 2.887, "highest_filled_state_shares": {"O": 0.94, "Si": 0.05, "Hf": 0.0, "Bi": 0.0, "Rb": 0.01}, "lowest_empty_state_shares": {"O": 0.45, "Si": 0.01, "Hf": 0.07, "Bi": 0.46, "Rb": 0.01}, "threshold_shift_V": -0.75, "largest_force_left_eV_per_angstrom": 0.113, "dopants": {"Bi": {"effective_coordination_number": 3.6, "oxygen_bond_angstrom": 2.18, "share_of_its_oxygens_on_Si": 0.43, "share_of_its_oxygens_on_Hf": 0.64}, "Rb": {"effective_coordination_number": 6.01, "oxygen_bond_angstrom": 3.001, "share_of_its_oxygens_on_Si": 0.48, "share_of_its_oxygens_on_Hf": 0.6}}, "Si_O_Si_bridges": 43, "oxygens_on_one_Si": 10, "O_O_bonds": 0}, "structure_from_the_learned_potentials": {"cell_angstrom": [10.5, 10.5, 30.0], "elements": "O Si O Si O O O O O O Si O Si O O O O Si O Si O O O Si O O Si O O O O Si Si Si O O Si O Si O O O O O O O Si Si Si O Si O Si Si O Si O O O O Si O Si Si O O O O O O Si O O Hf O O O O O O O Hf O O Hf O O Hf Hf Hf Hf O O O O O Hf O O O O O Hf O Hf Hf Hf O Hf O Hf Hf O O O Hf O Hf Hf O O O O Hf O O O O O O Hf O O Hf O O Hf O O Hf Hf O O O O O Bi O Bi Rb Bi O Bi O Rb O Rb Rb O O", "tags": "1000110001011011010110111001100111110001110011100010011110000100000001001121121222111222111222112121122121211221121121122122122221122211211222111111111111111111", "positions_angstrom": [[1.526, 3.664, 9.99], [8.499, 0.38, 6.657], [6.005, 5.307, 8.25], [9.253, 5.872, 7.192], [6.902, 1.538, 12.266], [6.724, 3.617, 10.336], [2.183, 1.842, 8.438], [8.112, 10.235, 8.1], [0.698, 2.908, 6.518], [6.051, 9.181, 9.703], [9.8, 2.844, 7.365], [9.184, 5.311, 10.572], [0.997, 2.189, 9.516], [5.594, 0.103, 7.631], [1.663, 4.096, 17.53], [0.514, 1.556, 13.24], [1.512, 9.627, 8.107], [6.421, 8.334, 11.037], [10.091, 1.973, 8.701], [9.138, 6.834, 10.121], [4.253, 3.802, 9.828], [7.318, 10.379, 5.645], [6.936, 1.143, 9.8], [2.919, 4.235, 10.652], [6.719, 9.38, 12.244], [7.854, 5.862, 6.36], [1.434, 7.113, 6.343], [10.444, 7.635, 10.757], [2.979, 8.456, 10.021], [1.994, 0.681, 6.078], [9.397, 4.352, 7.731], [0.767, 7.999, 12.146], [0.182, 0.533, 12.056], [0.264, 3.46, 18.102], [9.094, 0.134, 11.985], [5.023, 7.508, 11.429], [5.011, 2.874, 6.442], [5.503, 6.865, 6.142], [4.252, 7.87, 6.15], [7.729, 7.466, 10.712], [2.359, 7.53, 12.29], [0.939, 1.118, 10.714], [9.069, 6.907, 8.456], [4.816, 9.271, 5.434], [0.02, 7.362, 13.404], [3.06, 5.848, 10.536], [7.453, 2.258, 10.89], [2.5, 8.381, 8.498], [2.096, 2.129, 6.834], [8.59, 2.023, 6.635], [3.414, 7.305, 11.096], [5.71, 4.23, 5.861], [5.738, 3.947, 9.126], [9.155, 4.32, 11.894], [8.957, 2.787, 11.162], [7.651, 0.152, 12.766], [0.214, 4.38, 12.4], [1.685, 7.072, 7.962], [0.053, 6.23, 6.224], [9.991, 10.393, 6.351], [1.025, 9.971, 6.576], [3.008, 3.619, 12.156], [6.66, 10.376, 8.813], [6.28, 5.552, 6.648], [3.852, 8.416, 7.617], [5.303, 1.534, 5.56], [3.381, 3.003, 6.408], [5.571, 2.79, 7.987], [1.128, 8.597, 5.748], [0.444, 2.633, 19.482], [5.718, 0.02, 6.008], [2.946, 6.941, 5.657], [8.123, 10.385, 20.868], [2.824, 9.789, 16.563], [6.417, 9.244, 22.746], [6.411, 10.474, 18.752], [0.933, 0.06, 20.826], [6.415, 3.998, 22.747], [6.736, 7.08, 16.089], [8.168, 3.671, 24.558], [8.167, 8.923, 24.559], [4.665, 5.112, 23.041], [4.832, 0.022, 20.877], [8.784, 7.094, 18.359], [9.91, 6.262, 20.094], [9.916, 9.246, 22.743], [1.174, 1.229, 24.506], [8.166, 10.36, 23.033], [5.318, 6.594, 17.446], [6.494, 1.173, 20.408], [6.499, 4.436, 20.16], [9.919, 1.271, 22.552], [4.668, 1.229, 24.505], [2.914, 3.999, 22.748], [2.152, 7.909, 15.909], [10.074, 2.441, 17.021], [4.668, 10.359, 23.034], [9.402, 0.362, 18.812], [1.164, 3.669, 24.566], [0.936, 9.614, 12.266], [4.404, 0.157, 15.783], [6.416, 6.522, 22.556], [2.916, 7.775, 24.138], [8.227, 5.36, 20.83], [2.916, 2.522, 24.133], [2.194, 6.04, 17.136], [9.917, 2.525, 24.134], [1.258, 0.341, 15.81], [1.3, 9.076, 19.534], [1.162, 8.922, 24.56], [1.166, 5.11, 23.04], [9.717, 1.415, 20.471], [0.215, 6.113, 16.184], [2.919, 1.276, 22.546], [9.896, 8.303, 20.111], [2.927, 6.266, 20.399], [4.662, 3.669, 24.562], [8.153, 9.045, 18.984], [10.052, 0.411, 16.899], [9.92, 3.994, 22.747], [8.159, 1.232, 24.503], [1.159, 5.368, 20.893], [1.172, 6.482, 24.51], [1.165, 10.362, 23.032], [9.785, 4.719, 18.528], [2.921, 6.525, 22.553], [2.915, 9.25, 22.751], [9.916, 6.521, 22.556], [8.168, 6.481, 24.511], [8.025, 2.599, 20.443], [4.727, 9.28, 19.267], [6.415, 1.272, 22.547], [4.668, 8.919, 24.559], [6.417, 7.773, 24.138], [1.362, 6.924, 18.903], [5.542, 2.759, 19.686], [9.917, 7.778, 24.135], [4.703, 5.188, 20.897], [3.166, 8.243, 20.218], [6.414, 2.524, 24.131], [8.168, 5.111, 23.038], [4.667, 6.479, 24.515], [8.349, 9.627, 16.932], [6.538, 5.086, 18.272], [3.693, 5.871, 18.608], [2.987, 10.271, 18.529], [0.104, 8.036, 15.389], [7.774, 0.019, 14.351], [1.426, 3.376, 13.633], [3.954, 0.804, 10.799], [6.427, 9.471, 15.79], [6.292, 7.944, 19.104], [8.507, 5.615, 16.927], [0.649, 9.388, 17.711], [2.94, 2.371, 20.234], [3.972, 5.725, 16.169], [4.475, 2.808, 17.061], [5.726, 5.44, 13.657], [8.071, 4.605, 12.975], [4.403, 8.42, 17.349]]}, "structure_after_r2SCAN": {"cell_angstrom": [10.5, 10.5, 30.0], "elements": "O Si O Si O O O O O O Si O Si O O O O Si O Si O O O Si O O Si O O O O Si Si Si O O Si O Si O O O O O O O Si Si Si O Si O Si Si O Si O O O O Si O Si Si O O O O O O Si O O Hf O O O O O O O Hf O O Hf O O Hf Hf Hf Hf O O O O O Hf O O O O O Hf O Hf Hf Hf O Hf O Hf Hf O O O Hf O Hf Hf O O O O Hf O O O O O O Hf O O Hf O O Hf O O Hf Hf O O O O O Bi O Bi Rb Bi O Bi O Rb O Rb Rb O O", "tags": "1000110001011011010110111001100111110001110011100010011110000100000001001121121222111222111222112121122121211221121121122122122221122211211222111111111111111111", "positions_angstrom": [[1.53, 3.618, 10.03], [8.499, 0.38, 6.657], [6.005, 5.307, 8.25], [9.253, 5.872, 7.192], [6.884, 1.523, 12.279], [6.734, 3.614, 10.326], [2.183, 1.842, 8.438], [8.112, 10.235, 8.1], [0.698, 2.908, 6.518], [6.099, 9.114, 9.636], [9.8, 2.844, 7.365], [9.208, 5.296, 10.578], [1.012, 2.15, 9.521], [5.594, 0.103, 7.631], [2.046, 4.155, 17.349], [0.36, 1.523, 13.233], [1.512, 9.627, 8.107], [6.41, 8.304, 10.99], [10.091, 1.973, 8.701], [9.141, 6.818, 10.121], [4.267, 3.866, 9.851], [7.318, 10.379, 5.645], [6.941, 1.123, 9.812], [2.925, 4.142, 10.718], [6.659, 9.37, 12.193], [7.854, 5.862, 6.36], [1.434, 7.113, 6.343], [10.449, 7.638, 10.728], [2.965, 8.371, 10.016], [1.994, 0.681, 6.078], [9.397, 4.352, 7.731], [0.748, 7.995, 12.127], [0.102, 0.515, 12.012], [0.652, 3.53, 17.932], [9.033, 0.093, 11.819], [5.017, 7.476, 11.401], [5.011, 2.874, 6.442], [5.503, 6.865, 6.142], [4.252, 7.87, 6.15], [7.731, 7.421, 10.739], [2.373, 7.635, 12.317], [0.916, 1.079, 10.715], [9.069, 6.907, 8.456], [4.816, 9.271, 5.434], [0.025, 7.297, 13.363], [2.99, 5.771, 10.746], [7.426, 2.245, 10.893], [2.5, 8.381, 8.498], [2.096, 2.129, 6.834], [8.59, 2.023, 6.635], [3.394, 7.267, 11.123], [5.71, 4.23, 5.861], [5.738, 3.947, 9.126], [9.155, 4.284, 11.888], [8.939, 2.763, 11.158], [7.642, 0.111, 12.682], [0.209, 4.345, 12.415], [1.685, 7.072, 7.962], [0.053, 6.23, 6.224], [9.991, 10.393, 6.351], [1.025, 9.971, 6.576], [2.988, 3.454, 12.202], [6.66, 10.376, 8.813], [6.28, 5.552, 6.648], [3.852, 8.416, 7.617], [5.303, 1.534, 5.56], [3.381, 3.003, 6.408], [5.571, 2.79, 7.987], [1.128, 8.597, 5.748], [0.852, 2.701, 19.302], [5.718, 0.02, 6.008], [2.946, 6.941, 5.657], [8.541, 10.472, 20.673], [3.171, 9.782, 16.376], [6.835, 9.338, 22.58], [6.817, 10.605, 18.541], [1.368, 0.145, 20.66], [6.832, 4.091, 22.581], [7.05, 7.233, 15.926], [8.585, 3.765, 24.392], [8.585, 9.016, 24.393], [5.083, 5.205, 22.875], [5.258, 0.104, 20.709], [9.196, 7.18, 18.212], [10.334, 6.34, 19.952], [10.334, 9.339, 22.576], [1.591, 1.322, 24.34], [8.583, 10.454, 22.866], [5.666, 6.647, 17.299], [6.906, 1.266, 20.236], [6.905, 4.515, 20.043], [10.337, 1.364, 22.385], [5.085, 1.322, 24.339], [3.331, 4.092, 22.582], [2.478, 7.911, 15.712], [10.465, 2.527, 16.833], [5.085, 10.452, 22.867], [9.904, 0.405, 18.656], [1.582, 3.762, 24.4], [0.858, 9.61, 12.32], [4.66, 0.014, 15.325], [6.834, 6.615, 22.39], [3.333, 7.868, 23.971], [8.647, 5.442, 20.662], [3.333, 2.616, 23.967], [2.563, 6.102, 16.99], [10.334, 2.618, 23.968], [1.673, 0.449, 15.597], [1.698, 9.165, 19.376], [1.579, 9.016, 24.394], [1.584, 5.203, 22.874], [10.136, 1.49, 20.317], [0.544, 6.118, 16.069], [3.336, 1.369, 22.379], [10.336, 8.385, 19.956], [3.338, 6.357, 20.248], [5.08, 3.763, 24.395], [8.585, 9.132, 18.832], [10.499, 0.483, 16.733], [10.337, 4.088, 22.581], [8.577, 1.326, 24.337], [1.574, 5.447, 20.721], [1.59, 6.575, 24.343], [1.583, 10.455, 22.866], [10.162, 4.777, 18.371], [3.338, 6.618, 22.387], [3.332, 9.343, 22.585], [10.333, 6.614, 22.39], [8.586, 6.574, 24.345], [8.451, 2.672, 20.274], [5.105, 9.406, 19.099], [6.832, 1.365, 22.381], [5.085, 9.012, 24.393], [6.835, 7.866, 23.972], [1.757, 7.002, 18.739], [5.958, 2.852, 19.515], [10.334, 7.871, 23.969], [5.114, 5.286, 20.73], [3.558, 8.34, 20.029], [6.832, 2.617, 23.965], [8.586, 5.204, 22.872], [5.084, 6.572, 24.349], [8.852, 9.666, 16.787], [6.931, 5.195, 18.146], [4.07, 5.913, 18.451], [3.468, 10.432, 18.303], [0.393, 8.044, 15.304], [7.894, -0.063, 14.242], [1.364, 3.304, 13.665], [3.811, 0.342, 12.617], [6.77, 9.52, 15.86], [6.691, 8.082, 18.883], [8.864, 5.671, 16.828], [1.154, 9.47, 17.511], [3.354, 2.474, 20.07], [4.344, 5.765, 16.016], [4.803, 2.822, 16.903], [5.758, 5.496, 13.537], [8.066, 4.548, 12.971], [4.691, 8.436, 17.22]]}, "run_times": ["melt and quench of 2 cells with the learned potential PET-MAD, 64 runs (160 atoms): 1,852 to 6,949 s each on 4 vCPUs (AMD EPYC, Intel Xeon).", "r²SCAN relaxation, 125 runs (160 atoms): 99 to 931 s each on 16 vCPUs (AMD EPYC, Intel Xeon).", "HSE06 single point, 3 runs (160 atoms): 389 to 431 s each on 16 vCPUs (AMD EPYC)."]}